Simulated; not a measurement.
{"step": "Si3H8* → SiH3SiHSiH3* + H*", "covered_by": "I*, 8 in the cell, or 5.9 a nm²", "face": "Mo₃Si(110)", "about": "Part of a network of reactions for the thermal atomic layer deposition of Mo3Si on itself. The slab was cut from the crystal at rev-vdW-DF2's lattice (a = 4.891 Å), and is 6.7 Å thick, with its lowest 44% of atoms held and Si outermost. In rev-vdW-DF2 it had the lowest surface energy of 15 endings of 5 low-index faces that aren't polar, each in its smallest cell, at chemical potentials midway between those of the film's equilibria with its two neighbouring solids. In rev-vdW-DF2's tests of this slab with Cl, CO and an adatom, a finer k-mesh than the energies' moved an energy of adsorption by up to 0.008 eV (0.5%), a wider cell (where the site was the same) by 0.005 eV (0.3%), and more held layers by 0.05 eV (3.1%), where the percentages are of those energies' mean size.", "method": "Plane-wave PAW DFT in our DFT code. rev-vdW-DF2 made the structures and vibrations, from starts that learned potentials proposed, and r²SCAN+rVV10, optB88-vdW and RPBE are single points on those structures. optB88-vdW is close kin to rev-vdW-DF2, so their agreement shows little. RPBE has no dispersion, so it binds large fragments too weakly, to the slab and to each other. A star marks what is adsorbed. Energies are electronic, with no zero-point energy unless they say so. PET-MAD ran with D3 dispersion. The slab is Mo48Si24, with its lowest 32 atoms held, in a cell of 1.35 nm² by 25 Å, with a dipole correction. Its k-mesh is 2×2 shifted for structures and 3×3 shifted for energies, which are extrapolated from a Gaussian smearing of 0.2 eV. Each energy had a search for lower electronic states. rev-vdW-DF2's also tested for a magnet, and the other methods have spin only where it found one. In a bond or a structure the slab's atoms are marked (s) and the layer's (l), and z is from the slab's highest atom under the layer alone. Atoms count as bonded within 1.22 times the sum of their covalent radii plus 0.1 Å, and hollows of different stacking aren't told apart. Wavenumbers are with the slab held still, so by the reduced mass the stretch of a bond to one of its atoms is too low, by up to about half where that atom is much the lighter. The layer is held still too, so the stretch of a heavy atom's bond to one of its light atoms can be several times too low. The layer's copies are spectators, and whatever the equation names is added to them. Every structure has that same count, which stay whole on the slab but are arranged anew, and its energy is taken against the layer alone, as its own search arranged it, which needn't be the lowest way. What is added can squeeze the spectators into the rest of a small cell, which can cost more than on a wide face at this coverage. Only a metal atom that is added, bare or in a complex, may bond to spectators, and not if one of its ligands is their like. Any other bond to one counts as another species, and so as another step. Whether such a layer would form, or last at a process's temperature, isn't tested here. Each reactant and product is at its lowest found, in a cell of its own with the whole layer. But Si3H8* was sought by landing the free molecule, so a lower form may lie behind a barrier. A path may pass through such a form, and the values still count from the given one.", "the_layer_alone_in_rev-vdW-DF2": {"copies_by_their_bonds": {"I to 1 Mo and 1 Si": 8}}, "search": "The learned potential PET-MAD began 18 scans and 40 guesses with the bonds half made, tried tops in 80 further arrangements of the spectators, and refined the lowest. DFT tried 2 of its lowest paths, and a lower one may exist. Moves between sites, of the spectators too, are taken to be faster than the step.", "known_errors": ["Against 15 barriers of small molecules on Ru, Rh, Ir and NiAl, derived from measurements (three are those of functionals that match molecular beams, one of them RPBE), the mean absolute error was 0.41 eV (46% of the mean size) in rev-vdW-DF2, 0.50 (55%) in r²SCAN+rVV10, 0.35 (39%) in optB88-vdW and 0.16 (18%) in RPBE. On average rev-vdW-DF2 put the 7 from the gas 0.56 eV (77%) too low, the 5 splittings on the surface 0.29 eV (31%) too low and the 3 recombinations 0.28 eV (22%) too high. In rev-vdW-DF2, 29 differences between them of over 0.2 eV (0.87 on average) were 58% off, and 86% had the right sign. So rev-vdW-DF2 missed our pass mark (0.2 eV and 25%, with differences under 50% off and 85% right in sign). RPBE met it. Trends between faces are barely tested. No measured case had a halogen, a precursor or a large ligand, or was on Mo or a silicide.", "That check is of clean faces. Among spectators only two values were checked, water's binding among O on Ru and CO's barrier to burning among O on Rh (with 0.44 of a layer, against the measured 0.5), and the mean absolute error was 0.18 eV (20% of the mean size) in rev-vdW-DF2, 0.33 (37%) in r²SCAN+rVV10, 0.18 (21%) in optB88-vdW and 0.27 (30%) in RPBE. These are too few for a pass.", "A lower arrangement may exist. A fragment that is no step's reactant has seldom had such a start.", "Of 161 random states and tops on covered faces, a search twice as long from another seed found one lower by over 0.1 eV for 29 (18%), by 1.12 eV at most, and only a higher one for 25. It found one for 1 of the 2 that had none.", "In 14 random cases with no spin in the narrower cells, VASP's r²SCAN+rVV10 gave the saddles' heights over their two ends within 0.008 eV of this program's on average (1.0% of their mean size), and 0.04 eV at worst."], "outcome": "The top is a saddle that was converged on DFT's forces, with a negative curvature along its mode. DFT relaxations from its two sides gave the structures before and after it. Those could stop at 0.05 eV/Å, so either may be a shelf and no true minimum.", "top_above_the_reactants_eV": {"covered": {"rev-vdW-DF2": 1.04, "r²SCAN+rVV10": 1.09, "optB88-vdW": 1.29, "RPBE": 2.13, "range": "1.09 eV, 79% of their mean size (0.25 eV without RPBE)"}, "clean": {"rev-vdW-DF2": 0.43, "r²SCAN+rVV10": 0.39, "optB88-vdW": 0.49, "RPBE": 0.53}}, "top_above_the_free_molecule_eV": {"covered": {"rev-vdW-DF2": 0.67, "r²SCAN+rVV10": 0.71, "optB88-vdW": 0.79, "RPBE": 2.35, "range": "1.68 eV, 149% of their mean size (0.12 eV without RPBE)", "signs": "agree"}, "clean": {"rev-vdW-DF2": -1.73, "r²SCAN+rVV10": -1.87, "optB88-vdW": -1.46, "RPBE": -0.42}}, "top_above_the_products_eV": {"covered": {"rev-vdW-DF2": 0.41, "r²SCAN+rVV10": 0.36, "optB88-vdW": 0.27, "RPBE": 0.24, "range": "0.17 eV, 53% of their mean size (0.14 eV without RPBE)"}, "clean": {"rev-vdW-DF2": 0.62, "r²SCAN+rVV10": 0.67, "optB88-vdW": 0.59, "RPBE": 0.8}}, "reaction_energy_eV": {"clean": {"rev-vdW-DF2": -0.19, "r²SCAN+rVV10": -0.28, "optB88-vdW": -0.1, "RPBE": -0.27}}, "rise_of_the_top_from_the_clean_face_eV": {"rev-vdW-DF2": 2.4, "r²SCAN+rVV10": 2.58, "optB88-vdW": 2.24, "RPBE": 2.76, "range": "0.52 eV, 21% of their mean size (0.34 eV without RPBE)", "signs": "agree"}, "entrance": {"about": "A rough estimate of what it costs to get through the layer. PET-MAD pressed the molecule through the layer onto the slab and lifted it off in several ways, and DFT relaxed only the highest point of the lowest one or two, with the height of its centre held and springs that keep its bonds from stretching far, which can raise it. A point whose layer then moved by over 0.8 Å is passed over, so the easiest way in may be lower. It lay 1.8 Å from the slab. That is no saddle, it includes any rearranging of the layer, and the factor has no entropy. The layer moved by up to 0.3 Å in that relaxation, so a point further in may lie higher.", "above_the_free_molecule_eV": {"rev-vdW-DF2": 0.75, "r²SCAN+rVV10": 0.74, "optB88-vdW": 0.83, "RPBE": 2.3, "range": "1.56 eV, 135% of their mean size (0.09 eV without RPBE)", "signs": "agree"}, "°C": [200, 300, 400], "log10_Boltzmann_factor": {"rev-vdW-DF2": [-8.0, -6.6, -5.6], "r²SCAN+rVV10": [-7.9, -6.5, -5.6], "optB88-vdW": [-8.8, -7.3, -6.2], "RPBE": [-24.5, -20.2, -17.2], "range": [16.6, 13.7, 11.6], "range_without_RPBE": [0.9, 0.8, 0.6]}}, "rates": {"about": "By transition-state theory, at kT/h over the highest in free energy of the top and the two sides, with no tunnelling, diffusion or count of equivalent paths. Where two fragments meet, a constant is per site, and is to be multiplied by both coverages. The adsorbate's atoms vibrate harmonically on a rigid slab, with imaginary modes and those under 50 cm⁻¹ raised to that, which understates the entropy of what is loosely bound. They leave out the layer's own vibrations and the entropy of its arrangements.", "°C": [200, 300, 400], "forward": {"rev-vdW-DF2_zero_point_change_to_the_top_eV": -0.04, "rev-vdW-DF2_prefactor_over_the_top_at_300_°C_per_s": "1.3e+10", "log10_rate_constant_per_s": {"rev-vdW-DF2": [-0.5, 1.3, 2.6], "r²SCAN+rVV10": [-1.1, 0.9, 2.2], "optB88-vdW": [-3.1, -0.8, 0.8], "RPBE": [-12.1, -8.3, -5.6], "range": [11.6, 9.6, 8.2], "range_without_RPBE": [2.6, 2.1, 1.8]}}, "backward": {"rev-vdW-DF2_zero_point_change_to_the_top_eV": -0.04, "rev-vdW-DF2_prefactor_over_the_top_at_300_°C_per_s": "2.0e+13", "log10_rate_constant_per_s": {"rev-vdW-DF2": [9.4, 10.1, 10.7], "r²SCAN+rVV10": [9.9, 10.5, 11.0], "optB88-vdW": [10.8, 11.3, 11.7], "RPBE": [11.2, 11.6, 11.9], "range": [1.8, 1.5, 1.2], "range_without_RPBE": [1.4, 1.2, 1.0]}}, "from_the_gas": {"about": "Of an ideal gas that is trapped at every collision, and then either leaves or takes this step, on 15 sites a nm². It assumes a free way to where the path begins, which may be a ready hole in the layer, so the real chance may be orders of magnitude lower, as by the entrance's factor.", "collisions_per_site_and_s_at_10_Pa": [8400.0, 7600.0, 7000.0], "log10_chance_per_collision_if_the_way_in_is_free": {"rev-vdW-DF2": [-13.3, -12.0, -11.0], "r²SCAN+rVV10": [-13.7, -12.3, -11.3], "optB88-vdW": [-14.5, -13.0, -11.9], "RPBE": [-31.1, -26.7, -23.5], "range": [17.8, 14.7, 12.5], "range_without_RPBE": [1.2, 1.0, 0.9]}}}, "in_rev-vdW-DF2": {"apart": {"Si3H8*": "it lies clear of the slab", "H*": "H to 3 Mo", "SiH3SiHSiH3*": "Si to 1 Mo and 1 Si; H to 1 Si; Si to 2 Mo and 2 Si; H to 1 Mo"}, "along_the_path": {"before": {"eV_against_the_top_on_the_structures_mesh": -0.09, "parting_Si5–H6_Å": 1.73, "bonded": "Si to 2 Mo and 2 Si; H to 1 Mo (×2)"}, "top": {"eV_against_the_top_on_the_structures_mesh": 0.0, "parting_Si5–H6_Å": 2.24, "bonded": "Si to 2 Mo and 2 Si; H to 1 Mo (×2)"}, "after": {"eV_against_the_top_on_the_structures_mesh": -0.03, "parting_Si5–H6_Å": 2.6, "bonded": "Si to 2 Mo and 1 Si; H to 1 Mo and 1 Si; H to 1 Mo"}}, "at_the_top": {"bonds_to_the_slab_Å": {"Si5–Mo(s)": [2.6, 2.75], "Si5–Si(s)": [2.69, 2.89], "H6–Mo(s)": [1.78], "H7–Mo(s)": [1.87]}, "own_bonds_Å": {"Si1–H2": 1.49, "Si1–H3": 1.5, "Si1–H4": 1.48, "Si1–Si5": 2.41, "Si5–H7": 1.68, "Si5–Si8": 2.4, "Si8–H9": 1.49, "Si8–H10": 1.5, "Si8–H11": 1.48}, "bader_charge_e": -0.36, "bader_charges_e": {"Si1": 2.0, "Si5": 0.33, "Si8": 2.01}, "work_function_eV": {"the_layer_alone": 4.83, "with_it": 5.06}, "wavenumbers_cm-1": "432i 83 100 113 124 139 206 214 313 331 367 400 437 464 505 519 526 604 796 820 885 887 909 922 1233 1358 1650 2096 2106 2151 2155 2217 2217", "to_the_nearest_spectators_Å": ["H4–I(l) 2.87", "H11–I(l) 3.01", "Si1–I(l) 3.35"]}}, "notes": ["Si3H8* is bound differently on the clean face (Si to 1 Mo; H to 1 Mo (×3); Si to 2 Mo and 2 Si), so the two faces' values are of unlike states.", "In RPBE the reactant lies above the free molecule at this structure, so barriers and rates from that state mean little there."], "doubts": ["Some of these results are doubtful; see the notes after them."], "notes_on_the_results": {"doubts": ["On PET-MAD 12 of 56 starts of Si3H8* broke up, so it may split where it reaches the slab, as most of those starts put it in a ready hole in the layer. Its state is only the lowest that stayed whole.", "On PET-MAD 9 of 48 starts of Si3H8* on the clean face broke up, so it may split as it lands. Its state is only the lowest that stayed whole."]}, "run_times": ["a search for a fragment's layers with the learned potential PET-MAD (84 atoms): 1,198 s on 16 vCPUs (AMD EPYC).", "anneals by molecular dynamics, and relaxations with a learned potential, and not DFT (80 atoms): 90 s on one shared H100.", "relaxations with a learned potential, and not DFT (80 atoms): 1 s on one shared H100.", "rev-vdW-DF2 relaxation of a slab in our DFT code, 4 runs (80 atoms): 81 to 98 s each on 16 vCPUs (AMD EPYC).", "rev-vdW-DF2 single point on a slab in our DFT code, with a search for lower electronic states, 4 runs (80 to 91 atoms): 34 to 761 s each on 16 vCPUs (AMD EPYC, Intel Xeon).", "a search for a fragment's poses with the learned potential PET-MAD (83 atoms): 602 s on 16 vCPUs (AMD EPYC).", "a search for a step's saddles with the learned potential PET-MAD, 2 runs (83 to 91 atoms): 1,526 to 2,182 s each on 16 vCPUs (AMD EPYC).", "a search for a fragment's poses among spectators with the learned potential PET-MAD (91 atoms): 1,046 s on 16 vCPUs (Intel Xeon).", "rev-vdW-DF2 search for a saddle and its ends in our DFT code, with the learned potential PET-MAD choosing the steps (91 atoms): 892 s on 16 vCPUs (Intel Xeon).", "r²SCAN+rVV10 single point on a slab in our DFT code, with a search for lower electronic states, 2 runs (80 to 91 atoms): 178 to 189 s each on 16 vCPUs (AMD EPYC).", "optB88-vdW single point on a slab in our DFT code, with a search for lower electronic states, 2 runs (80 to 91 atoms): 66 to 88 s each on 16 vCPUs (AMD EPYC, Intel Xeon).", "RPBE single point on a slab in our DFT code, with a search for lower electronic states, 2 runs (80 to 91 atoms): 44 to 94 s each on 16 vCPUs (AMD EPYC, Intel Xeon).", "rev-vdW-DF2 force constants of an adsorbate by finite differences in our DFT code, 2 runs (91 atoms): 472 to 680 s each on 16 vCPUs (AMD EPYC, Intel Xeon)."]}